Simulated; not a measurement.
{"series": "Core levels after a step on W(110), with half a layer of O in threefold hollows (2×1): MCl₄ dissociates at its bond to Cl", "what_changes": "the central atom M", "about": "These values are gathered from the members' own records, and the series may have further members that aren't given here. A pair of members is compared in the methods that have both. The methods disagree on it if two put it in opposite orders, each by more than any stated margin, and it's otherwise too close to tell if one is within that margin. Signs are counted likewise. A percentage is null where the mean size is within the margin. Agreement between methods doesn't show that they're right.", "quantities": [{"quantity": "Cl 2p3/2 binding energy from the Fermi level, in eV", "methods_and_checks": ["Plane-wave PAW DFT in VASP 6.6.1, as the difference of total energies with and without a core hole, corrected on a surface for the hole's periodic images. Each functional takes the same structure, which r²SCAN+rVV10 in our DFT code relaxed, mostly from a learned potential's proposal. Each element's binding energies are tied to one measured line, so the functionals' agreement on their size shows little, and it's their changes between members that test them. The runs have a frozen core, and on our test molecules r²SCAN's 2p shifts of Al, Si, P and S were on average 6 to 7% larger than all-electron PySCF's, by up to 0.6 eV, and some metals' were off by as large a share or more. A small shift whose initial- and final-state parts nearly cancel can be off by a larger one. A member with unlike atoms of an element gives the sort that its note names. Unless the quantity names an element, that atom can be of another element from one member to the next, as the one that binds comes first. Outside metals each face has its own zero, its vacuum level, so a change of binding energy between faces includes that of their potentials, and spectra wouldn't show it as it stands. Members can differ in their site and coverage, and their own records have the known errors."], "members": [{"member": "Hf", "note": "2p3/2 of Cl, bonded to 3 W of the surface; its sort is unchecked against measurements", "r²SCAN": 199.18, "RPBE": 199.25, "PBEsol": 199.28}, {"member": "Ti", "note": "2p3/2 of Cl, bonded to 3 W of the surface; its sort is unchecked against measurements", "r²SCAN": 199.05, "RPBE": 199.11, "PBEsol": 199.15}], "agreement": {"margin": 0.1, "all methods": {"on_each_member's_sign": {"agree": 2, "disagree": 0}, "on_each_pair's_order": {"agree": 1, "disagree": 0}}, "RPBE against r²SCAN": {"on_each_member's_sign": {"agree": 2, "disagree": 0}, "on_each_pair's_order": {"agree": 1, "disagree": 0}, "mean_difference": 0.065, "mean_absolute_difference_as_percent_of_the_mean_size": 0.0, "mean_absolute_difference_in_changes_between_members_as_percent_of_their_mean_size": 7.7}, "PBEsol against r²SCAN": {"on_each_member's_sign": {"agree": 2, "disagree": 0}, "on_each_pair's_order": {"agree": 1, "disagree": 0}, "mean_difference": 0.1, "mean_absolute_difference_as_percent_of_the_mean_size": 0.1, "mean_absolute_difference_in_changes_between_members_as_percent_of_their_mean_size": 0.0}}}, {"quantity": "shift from the substrate's own line, of a surface atom that the species has changed, in eV", "methods_and_checks": ["Plane-wave PAW DFT in VASP 6.6.1, as the difference of total energies with and without a core hole, corrected on a surface for the hole's periodic images. Each functional takes the same structure, which r²SCAN+rVV10 in our DFT code relaxed, mostly from a learned potential's proposal. Each element's binding energies are tied to one measured line, so the functionals' agreement on their size shows little, and it's their changes between members that test them. The runs have a frozen core, and on our test molecules r²SCAN's 2p shifts of Al, Si, P and S were on average 6 to 7% larger than all-electron PySCF's, by up to 0.6 eV, and some metals' were off by as large a share or more. A small shift whose initial- and final-state parts nearly cancel can be off by a larger one. A member with unlike atoms of an element gives the sort that its note names. Unless the quantity names an element, that atom can be of another element from one member to the next, as the one that binds comes first. Outside metals each face has its own zero, its vacuum level, so a change of binding energy between faces includes that of their potentials, and spectra wouldn't show it as it stands. Members can differ in their site and coverage, and their own records have the known errors."], "members": [{"member": "Hf", "note": "4f7/2 of surface W bonded to O and 10 W, and to Cl of the species; its sort is unchecked against measurements", "r²SCAN": 0.21, "RPBE": 0.19, "PBEsol": 0.19}, {"member": "Ti", "note": "4f7/2 of surface W bonded to O and 10 W, and to Cl of the species; its sort is unchecked against measurements", "r²SCAN": 0.14, "RPBE": 0.12, "PBEsol": 0.12}], "agreement": {"margin": 0.1, "all methods": {"on_each_member's_sign": {"agree": 2, "disagree": 0}, "on_each_pair's_order": {"agree": 0, "disagree": 0, "too_close_to_tell": 1}}, "RPBE against r²SCAN": {"on_each_member's_sign": {"agree": 2, "disagree": 0}, "on_each_pair's_order": {"agree": 0, "disagree": 0, "too_close_to_tell": 1}, "mean_difference": -0.02, "mean_absolute_difference_as_percent_of_the_mean_size": 11.4, "mean_absolute_difference_in_changes_between_members_as_percent_of_their_mean_size": null}, "PBEsol against r²SCAN": {"on_each_member's_sign": {"agree": 2, "disagree": 0}, "on_each_pair's_order": {"agree": 0, "disagree": 0, "too_close_to_tell": 1}, "mean_difference": -0.02, "mean_absolute_difference_as_percent_of_the_mean_size": 11.4, "mean_absolute_difference_in_changes_between_members_as_percent_of_their_mean_size": null}}}]}